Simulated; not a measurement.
{"formula": "C6H9N5O4", "space_group": "P-1", "property": "band gap under pressure", "method": {"name": "r²SCAN+rVV10, from cells of slightly less and more volume with the shape and atoms relaxed, at 0 K", "program": "dft", "known_error": "In our tests of r²SCAN on nine mostly stiff crystals without moments, the gap's dE/d ln V was on average 1.0 eV from the measured one and its dE/dP 7 meV per GPa, though a soft crystal's error per GPa can be many times that."}, "notes": ["Its molecules, chains or layers are only weakly bound to one another, so the modulus, and any slope per GPa, is rough.", "The remaining notes are on the crystal's structure and ground state.", "In a crystal of molecules, the gap in r²SCAN+rVV10 was typically 35 to 45% narrower than by G₀W₀ in our tests."], "caution": "Some of these results are doubtful; see the notes after them.", "values": {"gap_slope_with_pressure_meV_per_GPa": -13.8, "gap_slope_with_log_volume_eV": 0.22, "least_direct_gap_slope_with_log_volume_eV": -0.07, "hydrostatic_bulk_modulus_GPa": 15.8}, "structure": {"cell": {"a": 5.596, "b": 7.714, "c": 10.833, "alpha": 75.04, "beta": 75.27, "gamma": 73.79}, "sites": [["C", "2i", 0.0176, 0.4626, 0.2146], ["C", "2i", 0.0456, 0.4093, 0.6951], ["C", "2i", 0.0563, 0.8262, 0.368], ["C", "2i", 0.2765, 0.2989, 0.5146], ["C", "2i", 0.2936, 0.8365, 0.9168], ["C", "2i", 0.4759, 0.1991, 0.0183], ["H", "2i", 0.0105, 0.3236, 0.2698], ["H", "2i", 0.067, 0.1717, 0.0404], ["H", "2i", 0.1247, 0.4931, 0.847], ["H", "2i", 0.2035, 0.4639, 0.1528], ["H", "2i", 0.1799, 0.0209, 0.4118], ["H", "2i", 0.2522, 0.7131, 0.2031], ["H", "2i", 0.3189, 0.9689, 0.2576], ["H", "2i", 0.4233, 0.6, 0.5927], ["H", "2i", 0.5189, 0.2225, 0.351], ["O", "2i", 0.0953, 0.7958, 1.0004], ["O", "2i", 0.2992, 0.125, 0.0882], ["O", "2i", 0.307, 0.8954, 0.7996], ["O", "2i", 0.4789, 0.2968, 0.907], ["N", "2i", 0.0995, 0.7126, 0.2826], ["N", "2i", 0.1332, 0.1791, 0.5288], ["N", "2i", 0.2116, 0.9355, 0.3478], ["N", "2i", 0.2354, 0.4186, 0.5955], ["N", "2i", 0.4693, 0.3086, 0.4146]], "relaxed_in": "r²SCAN+rVV10", "starting_structure": "a measured one from the Crystallography Open Database"}, "ground_state": {"method": "r²SCAN+rVV10", "program": "dft", "energy_above_hull_meV_per_atom": 95, "band_gap_eV": 3.6, "magnetic_order": "none"}, "notes_on_the_results": {"notes": ["With 2% less and more volume (steps of 0.02 in ln V), and the shape and atoms relaxed, the pressure changes by +0.34 and −0.29 GPa, which is a bulk modulus of 15.8 GPa. Each 1% of volume changes a by 0.07%, b by 0.60% and c by −0.05%, and the angles too.", "The r²SCAN+rVV10 gap changes by −4 meV when squeezed and by +5 meV when stretched, so dE/d ln V is 0.22 eV and dE/dP is −13.8 meV per GPa.", "The least direct gap changes by +4 meV when squeezed and by +1 meV when stretched, so its dE/d ln V is −0.07 eV and its dE/dP is 4.2 meV per GPa. The two sides differ, so that slope is rough.", "A slope of under 1 eV in the volume is within the method's error, so even its sign is unsure.", "The remaining notes are on the crystal's structure and ground state.", "Its volume ends 6% smaller than in the measured structure from which it began. The calculation leaves out thermal and zero-point expansion."]}, "run_times": {"this_property": ["r²SCAN+rVV10 relaxation in a fixed cell, 11 runs (48 atoms, 105 k-points): from 24 s (5 steps) to 2.8 min (9 steps) on 16 vCPUs, summing to 15 min.", "r²SCAN+rVV10 single point with band energies, 3 runs (48 atoms, 24 k-points): from 14 s (bands at 42 k-points) to 25 s (bands at 63 k-points) on 16 vCPUs (Intel Xeon), summing to 58 s.", "Together these used 4.3 vCPU-hours."]}}